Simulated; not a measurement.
{"formula": "Li3PrPm2Te6", "space_group": "C2/m", "property": "refractive index and optical absorption", "method": {"name": "r²SCAN+rVV10 by independent particles, moved to HSE06's gap, without excitons, local fields, phonons or spin–orbit coupling", "program": "our DFT code", "known_error": "We have no test with 4f electrons held in the core, and in our tests on 54 other crystals with direct gaps over 1.2 eV, it missed the refractive index measured below the gap by 3% on average."}, "notes": ["If p, d or f levels of Te form a band edge, spin–orbit coupling mixes them, which can brighten a weak or forbidden transition, though not one that parity forbids. The 4f electrons of Pr and Pm are held in the core, so every transition from or to them is missing, and the real crystal can absorb light below these onsets.", "The onsets share the error of HSE06's gap. In our tests on six semiconductors with 4f electrons in the core, HSE06's gap was narrower than the measured one, mostly an edge of absorption, by 0.35 eV on average and by up to 0.6.", "Coordinates of k are in the reciprocal axes of the conventional cell.", "The remaining notes are on the crystal's structure and ground state.", "Pr and Pm are calculated as trivalent, with their 4f electrons held in the core, so those moments and levels are left out. Their PAW files are pslibrary's, regenerated with an added f projector that was set by agreement with VASP.", "Without spin–orbit coupling, a narrow gap in r²SCAN+rVV10 of a compound of Sb, Te, Hg or Tl can be too wide as well as too narrow.", "With spin–orbit coupling a gap in r²SCAN+rVV10 is usually too narrow, so it needn't be nearer the real one than the gap without.", "The ground state's values with spin–orbit coupling are our DFT code's without it, plus the changes that VASP finds in r²SCAN, since our DFT code can't add it with our PAW files that hold 4f electrons in the core."], "caution": "Some of these results are doubtful; see the notes after them.", "structure": {"cell": {"a": 7.675, "b": 13.297, "c": 7.505, "beta": 109.87}, "sites": [["Li", "2a", 0, 0, 0], ["Li", "4g", 0, 0.3337, 0], ["Pr", "2d", 0, 0.5, 0.5], ["Pm", "4h", 0, 0.1667, 0.5], ["Te", "4i", 0.2503, 0, 0.7621], ["Te", "8j", 0.2447, 0.1684, 0.2386]], "relaxed_in": "r²SCAN+rVV10", "starting_structure": "a calculated one from the Alexandria database"}, "values": {"refractive_index_at_long_wavelengths": 2.8, "electronic_permittivity": 7.87, "refractive_index_at_589_nm": 3.29, "refractive_index_at_589_nm_by_polarisation": {"perpendicular to the ab plane": 3.14, "along b": 3.36, "along a": 3.36}, "birefringence_at_long_wavelengths": 0.116, "birefringence_at_589_nm": 0.223, "abbe_number": null, "onset_of_direct_absorption_at_1_per_μm_eV": 2.54, "onset_above_band_gap_eV": 1.22, "onset_of_direct_absorption_at_10_per_μm_eV": 2.6, "direct_absorption_at_589_nm_per_μm": 0.0061, "efficiency_of_an_ideal_solar_cell_0.5_μm_thick_by_direct_absorption_percent": 5.3}, "ground_state": {"method": "r²SCAN+rVV10", "program": "our DFT code", "energy_above_hull_meV_per_atom": 1, "magnetic_order_without_4f_moments": "none"}, "notes_on_the_results": {"notes": ["Every transition is moved up by 0.36 eV, which makes the least direct gap 2.02 eV, as in HSE06. The band gap in HSE06 is 1.32 eV, and without phonons nothing is absorbed between the two.", "The transition across r²SCAN+rVV10's least direct gap, at the zone-boundary point k = (0.5, 0.5, −0.5), is forbidden or nearly so: its Kane energy 2|p|²/m is under 0.01 eV. The first transition at that point whose mean Kane energy is 1 eV or more lies 0.56 eV higher.", "Direct absorption that is under 1 per μm, but can still matter in a thick piece, begins at the least direct gap of 2.02 eV.", "The polarisations' onsets lie close together: their spread, from where one reaches 1 per μm to where all do, is 0.02 eV.", "Up to 9 eV, the mean ε₂, smoothed by 0.1 eV, has peaks of 16 at 2.9 eV and 12 at 5.0 eV.", "Light of 589 nm lies above the direct gap, so the index there is the real part of a complex one, which we haven't tested and which can change fast with the wavelength. The mean index rises by 1.0364 from 656 to 486 nm, for an Abbe number of 2.2, which doesn't count, since the crystal absorbs at or near those wavelengths.", "Sunlight (AM1.5G) offers 35.5 mA/cm² above the band gap of 1.32 eV, of which a film 500 nm thick on a mirror, with no reflection at its front, absorbs 5.9 by direct transitions. With only the radiative loss of a perfect absorber with that gap, a film's efficiency would be 5.3%. With so indirect a gap a real film also absorbs with a phonon's help, as silicon does, and could be far more efficient.", "Spin–orbit coupling, which is left out, narrows the least direct gap by an estimated 0.06 eV, and may move the onsets by as much.", "The remaining notes are on the crystal's structure and ground state.", "The ground state's band edges weren't searched for again with spin–orbit coupling, so its gap with that may be too wide."]}, "run_times": {"this_property": ["Our DFT code, HSE06 single point with band energies (12 atoms, 36 k-points, bands at 2 k-points): 75 s on 16 vCPUs (AMD EPYC).", "Our DFT code, r²SCAN+rVV10 single point with independent-particle optics (12 atoms, 60 k-points, 148 bands, k·p interpolation between the k-points): 3.6 min on 4 vCPUs (Intel Xeon).", "Our DFT code, r²SCAN+rVV10 single point with independent-particle optics (12 atoms, 60 k-points, 1 k-point for the optics, 38 empty bands): 65 s on 4 vCPUs (Intel Xeon).", "Together these used 39 vCPU-minutes."]}}